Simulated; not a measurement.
{"material": "amorphous SiO₂/largely crystalline HfO₂ with an oxide layer of 75% In and 25% Ta", "family": "dipole layers between amorphous silica and largely crystalline hafnia", "design": {"dopant": "Ta", "codopant": "In", "share": 75}, "added_cations_1e14_per_cm2": {"In": 5.44, "Ta": 1.81}, "method": "Learned potentials made this structure. NEP89 quenched the two films, and PET-MAD relaxed them, and then, with every mass set to 25 u, melted the middle of the stack at 5000 K, held it at 3200 K for 4.5 ps, cooled it to 1400 K in 9 ps and then to 100 K, and relaxed it. r²SCAN at 500 eV (PAW, Γ point, dipole correction) then relaxed it for up to 12 steps, towards 0.12 eV/Å. Atoms tagged 0 stayed where the potentials put them, and those tagged 2 moved as one body. The undoped stacks' and crystalline oxides' values were calculated beforehand in the DFT code, with the same PAW files. A threshold shift is the vacuum step of a blank, which is the same stack with a layer of HfO₂, less this stack's.", "check_against_measurements": "This method missed its check: for six elements, differences between mean shifts were 0.32 V off, where 0.25 was allowed and predicting no change gives 0.44. That supports a large change's direction, and not its size. The other quantities are unchecked. No measured shift was compared for In.", "limits": "There is no silicon channel, gate metal or fixed charge, and the layer was put at the interface by hand. The potentials have no explicit long-range electrostatics. PET-MAD's energies favour large dipoles more than r²SCAN's do, so it probably exaggerates differences between layers. The slab's free faces can set its gap. The melt's height is fixed by an assumed volume for each oxide, which the added thickness mostly repeats.", "note": "This is one small glass. Its step scatters from glass to glass by 0.6 to 1.2 V, depending on the layer, so only the mean of many is a prediction. A state's shares are as the DFT code divides it among the atoms, and another division would give other shares.", "zero_of_the_shifts": "The blank only adds HfO₂ to HfO₂, which should shift nothing, yet its vacuum step lies 0.26 ± 0.05 V from that of the stack with no layer, for an unknown cause. So the zero of these shifts is unsure by about that much, and those from the blank were mostly more negative than the measured ones. This layer's mean shift is negative from the blank and positive from the stack with no layer, so the calculation doesn't show which way it moves a threshold.", "threshold_shift_of_all_cells_V": {"mean": -0.159, "standard_error": 0.066, "cells": 127, "mean_from_the_stack_with_no_layer": 0.106}, "r2SCAN": {"vacuum_step_hafnia_less_silica_eV": -2.198, "slab_gap_eV": 3.203, "highest_filled_state_shares": {"O": 0.95, "Si": 0.01, "Hf": 0.02, "In": 0.01, "Ta": 0.0}, "lowest_empty_state_shares": {"O": 0.53, "Si": 0.01, "Hf": 0.04, "In": 0.39, "Ta": 0.03}, "threshold_shift_V": 0.538, "largest_force_left_eV_per_angstrom": 0.451, "dopants": {"In": {"effective_coordination_number": 4.61, "oxygen_bond_angstrom": 2.104, "share_of_its_oxygens_on_Si": 0.33, "share_of_its_oxygens_on_Hf": 0.48}, "Ta": {"effective_coordination_number": 4.35, "oxygen_bond_angstrom": 1.888, "share_of_its_oxygens_on_Si": 0.0, "share_of_its_oxygens_on_Hf": 0.67}}, "Si_O_Si_bridges": 44, "oxygens_on_one_Si": 8, "O_O_bonds": 0}, "structure_from_the_learned_potentials": {"cell_angstrom": [10.5, 10.5, 29.0], "elements": "O O O O O O Si O O O O Si O Si O O O O O O Si Si O O O Si O O Si Si O O Si O O O Si Si O O O Si O Si O Si O O O O O Si Si Si O O Si Si O Si O Si O Si O O O Si O O O Si O Hf Hf O O Hf O Hf Hf O O Hf O O Hf O O O O O Hf Hf Hf O O O O O O Hf O Hf O O O Hf O Hf O Hf Hf Hf O O Hf O O O O O O Hf O O O O O O O O Hf O O O Hf Hf O O Hf Hf O O O In O O Ta O O O O O O Ta In O O In O O In In In O", "tags": "0111001010010010101010111001010000101100101101000110011100100100110111011222112211222222211111112221222212221112211111212111122211211221212221111111111111111111111111", "positions_angstrom": [[5.513, 0.102, 5.399], [9.695, 0.676, 9.78], [0.037, 6.362, 11.993], [6.251, 7.037, 10.072], [1.048, 9.253, 6.162], [4.401, 6.578, 8.287], [4.31, 3.561, 9.509], [0.268, 1.223, 5.357], [5.866, 1.122, 12.347], [9.171, 1.807, 7.344], [7.974, 6.078, 5.229], [4.614, 2.186, 12.184], [6.774, 4.021, 6.208], [9.333, 6.546, 7.971], [8.062, 10.462, 11.858], [2.059, 8.61, 8.476], [5.592, 6.936, 15.463], [5.366, 3.629, 8.289], [9.323, 6.507, 9.588], [2.837, 3.448, 8.849], [5.09, 7.702, 9.184], [8.251, 4.642, 6.008], [4.416, 4.9, 10.439], [9.687, 8.702, 10.83], [7.426, 4.739, 14.727], [6.03, 10.327, 8.413], [4.247, 4.987, 6.245], [6.392, 0.187, 9.918], [10.263, 1.562, 8.496], [2.475, 8.823, 10.03], [8.074, 7.434, 7.416], [4.642, 2.486, 5.99], [9.298, 1.867, 5.724], [9.106, 3.44, 5.286], [10.308, 0.215, 12.479], [2.879, 0.58, 5.898], [6.471, 10.406, 11.498], [1.558, 6.118, 11.38], [4.71, 0.629, 7.872], [7.489, 8.835, 5.302], [6.207, 2.834, 16.606], [4.408, 0.924, 6.282], [1.909, 7.61, 10.93], [9.533, 10.278, 11.112], [7.22, 0.104, 7.359], [4.335, 5.142, 12.037], [5.75, 8.758, 8.176], [9.016, 5.047, 7.397], [2.831, 7.26, 6.342], [1.369, 5.148, 10.114], [2.024, 10.203, 10.642], [1.318, 0.357, 6.278], [1.547, 7.996, 7.068], [1.509, 3.547, 9.841], [3.885, 2.629, 18.325], [0.22, 3.01, 9.024], [7.268, 7.373, 5.983], [4.265, 6.544, 6.665], [6.112, 8.886, 11.887], [5.257, 3.793, 6.677], [1.049, 0.831, 7.815], [6.432, 7.307, 11.652], [5.643, 7.14, 6.023], [7.098, 10.354, 5.747], [4.538, 2.337, 10.553], [4.085, 8.566, 10.098], [0.276, 7.023, 7.351], [5.792, 8.588, 15.073], [2.779, 5.603, 12.367], [1.612, 2.814, 11.247], [8.124, 0.929, 5.085], [9.388, 7.115, 11.087], [2.168, 2.015, 19.973], [0.451, 1.947, 23.484], [0.451, 7.202, 23.482], [5.704, 3.1, 23.906], [9.38, 7.047, 16.311], [5.764, 3.453, 18.523], [9.205, 8.352, 23.907], [9.202, 9.787, 22.378], [0.516, 0.782, 19.85], [1.512, 0.056, 14.419], [2.196, 8.35, 23.908], [7.451, 7.203, 23.487], [7.451, 0.698, 21.898], [3.95, 0.698, 21.895], [2.201, 4.536, 22.385], [5.702, 8.351, 23.915], [9.202, 5.909, 23.856], [5.769, 4.789, 20.241], [9.654, 10.032, 15.93], [0.716, 7.557, 18.042], [5.689, 8.886, 18.389], [2.323, 8.805, 18.586], [7.382, 0.718, 19.82], [9.216, 10.409, 20.313], [7.455, 3.424, 22.091], [3.951, 5.949, 21.9], [0.454, 5.94, 21.903], [2.296, 6.991, 15.188], [0.453, 3.415, 22.093], [3.951, 7.2, 23.487], [5.698, 0.66, 23.852], [2.2, 9.785, 22.377], [4.652, 5.134, 18.033], [0.451, 8.664, 22.084], [2.204, 5.907, 23.857], [5.703, 4.54, 22.381], [5.707, 7.354, 19.892], [3.929, 1.067, 19.799], [5.383, 6.338, 12.44], [5.701, 9.788, 22.383], [9.205, 4.538, 22.384], [7.418, 6.256, 19.713], [5.759, 9.998, 20.222], [9.15, 4.877, 20.226], [1.97, 3.369, 18.313], [7.299, 7.502, 17.865], [2.199, 3.097, 23.913], [2.248, 9.435, 16.587], [3.952, 3.423, 22.096], [0.301, 4.967, 18.175], [2.241, 4.78, 19.984], [4.037, 6.144, 19.715], [7.963, 1.65, 14.317], [9.2, 0.657, 23.851], [3.952, 8.671, 22.098], [0.451, 0.691, 21.899], [1.449, 1.9, 16.852], [7.745, 2.403, 18.825], [7.45, 5.95, 21.903], [2.279, 7.308, 20.03], [9.178, 8.535, 17.829], [9.202, 3.099, 23.91], [5.699, 5.909, 23.855], [5.673, 2.018, 20.002], [7.452, 1.954, 23.48], [0.524, 6.251, 19.758], [7.45, 8.672, 22.096], [2.2, 0.655, 23.849], [3.95, 1.95, 23.481], [9.128, 3.765, 18.439], [2.128, 9.995, 20.253], [9.186, 3.353, 16.442], [9.206, 7.411, 19.587], [2.758, 8.902, 14.585], [3.962, 10.109, 18.462], [7.606, 9.903, 18.302], [0.934, 0.25, 16.238], [4.797, 3.741, 12.754], [2.312, 4.735, 16.693], [8.002, 6.981, 11.938], [0.035, 2.474, 18.941], [7.432, 4.967, 18.078], [0.398, 10.079, 18.181], [7.639, 3.056, 15.455], [0.766, 6.145, 16.367], [4.638, 8.969, 14.022], [3.463, 1.484, 13.017], [8.629, 10.253, 14.069], [3.89, 7.55, 18.041], [7.322, 8.704, 14.533], [3.874, 6.085, 16.328], [1.715, 1.009, 12.191], [7.469, 6.253, 16.112], [5.588, 9.355, 16.46]]}, "structure_after_r2SCAN": {"cell_angstrom": [10.5, 10.5, 29.0], "elements": "O O O O O O Si O O O O Si O Si O O O O O O Si Si O O O Si O O Si Si O O Si O O O Si Si O O O Si O Si O Si O O O O O Si Si Si O O Si Si O Si O Si O Si O O O Si O O O Si O Hf Hf O O Hf O Hf Hf O O Hf O O Hf O O O O O Hf Hf Hf O O O O O O Hf O Hf O O O Hf O Hf O Hf Hf Hf O O Hf O O O O O O Hf O O O O O O O O Hf O O O Hf Hf O O Hf Hf O O O In O O Ta O O O O O O Ta In O O In O O In In In O", "tags": "0111001010010010101010111001010000101100101101000110011100100100110111011222112211222222211111112221222212221112211111212111122211211221212221111111111111111111111111", "positions_angstrom": [[5.513, 0.102, 5.399], [9.76, 0.647, 9.762], [0.067, 6.322, 11.96], [6.24, 7.052, 10.092], [1.048, 9.253, 6.162], [4.401, 6.578, 8.287], [4.312, 3.582, 9.49], [0.268, 1.223, 5.357], [6.172, 1.327, 12.23], [9.171, 1.807, 7.344], [7.974, 6.078, 5.229], [4.832, 2.204, 12.085], [6.774, 4.021, 6.208], [9.333, 6.546, 7.971], [8.224, 10.552, 11.838], [2.059, 8.61, 8.476], [6.471, 7.983, 15.498], [5.366, 3.629, 8.289], [9.325, 6.559, 9.586], [2.837, 3.448, 8.849], [5.092, 7.707, 9.183], [8.251, 4.642, 6.008], [4.45, 4.9, 10.435], [9.807, 8.708, 10.922], [8.431, 5.808, 14.742], [6.03, 10.327, 8.413], [4.247, 4.987, 6.245], [6.429, 0.15, 9.923], [10.263, 1.562, 8.496], [2.494, 8.853, 10.014], [8.074, 7.434, 7.416], [4.642, 2.486, 5.99], [9.298, 1.867, 5.724], [9.106, 3.44, 5.286], [10.516, 0.358, 12.424], [2.879, 0.58, 5.898], [6.655, 10.448, 11.511], [1.588, 6.167, 11.341], [4.71, 0.629, 7.872], [7.489, 8.835, 5.302], [7.18, 3.976, 16.618], [4.408, 0.924, 6.282], [1.916, 7.676, 10.951], [9.645, 10.291, 11.13], [7.22, 0.104, 7.359], [4.353, 5.163, 12.026], [5.75, 8.758, 8.176], [9.016, 5.047, 7.397], [2.831, 7.26, 6.342], [1.411, 5.252, 10.019], [2.061, 10.274, 10.558], [1.318, 0.357, 6.278], [1.547, 7.996, 7.068], [1.513, 3.648, 9.799], [4.813, 3.864, 18.249], [0.226, 3.005, 9.066], [7.268, 7.373, 5.983], [4.265, 6.544, 6.665], [6.215, 8.929, 11.922], [5.257, 3.793, 6.677], [1.049, 0.831, 7.815], [6.469, 7.338, 11.661], [5.643, 7.14, 6.023], [7.098, 10.354, 5.747], [4.556, 2.328, 10.494], [4.097, 8.573, 10.109], [0.276, 7.023, 7.351], [6.67, 9.615, 15.131], [2.801, 5.624, 12.328], [1.691, 3.043, 11.273], [8.124, 0.929, 5.085], [9.426, 7.129, 11.099], [3.125, 3.309, 19.938], [1.394, 3.284, 23.459], [1.395, 8.539, 23.457], [6.647, 4.437, 23.88], [10.272, 8.249, 16.289], [6.682, 4.721, 18.487], [10.148, 9.689, 23.882], [10.146, 11.124, 22.353], [1.459, 2.088, 19.836], [1.761, 1.149, 14.382], [3.14, 9.687, 23.883], [8.394, 8.54, 23.462], [8.394, 2.035, 21.872], [4.894, 2.035, 21.87], [3.145, 5.873, 22.36], [6.645, 9.688, 23.89], [10.145, 7.246, 23.83], [6.72, 6.078, 20.211], [10.349, 11.155, 16.144], [1.625, 8.853, 17.985], [6.63, 10.144, 18.397], [3.24, 10.107, 18.517], [8.31, 2.007, 19.814], [10.157, 11.731, 20.3], [8.398, 4.761, 22.066], [4.895, 7.286, 21.875], [1.398, 7.278, 21.878], [3.169, 8.37, 15.174], [1.396, 4.752, 22.068], [4.894, 8.537, 23.462], [6.642, 1.997, 23.827], [3.144, 11.122, 22.352], [5.521, 6.38, 18.032], [1.395, 10.002, 22.059], [3.147, 7.245, 23.832], [6.646, 5.878, 22.356], [6.632, 8.63, 19.864], [4.863, 2.329, 19.749], [5.417, 6.347, 12.461], [6.644, 11.125, 22.358], [10.148, 5.875, 22.359], [8.356, 7.517, 19.679], [6.66, 11.311, 20.218], [10.078, 6.156, 20.187], [2.91, 4.637, 18.264], [8.229, 8.726, 17.848], [3.143, 4.434, 23.888], [3.113, 10.866, 16.498], [4.895, 4.76, 22.071], [1.202, 6.265, 18.111], [3.168, 6.08, 19.932], [4.944, 7.433, 19.683], [8.797, 2.615, 14.275], [10.144, 1.994, 23.826], [4.896, 10.008, 22.073], [1.394, 2.028, 21.874], [2.29, 3.172, 16.803], [8.692, 3.712, 18.897], [8.394, 7.287, 21.878], [3.187, 8.622, 19.982], [10.052, 9.776, 17.783], [10.145, 4.436, 23.885], [6.643, 7.246, 23.83], [6.586, 3.306, 19.961], [8.395, 3.291, 23.455], [1.43, 7.549, 19.709], [8.394, 10.009, 22.071], [3.143, 1.992, 23.824], [4.894, 3.287, 23.456], [10.065, 5.021, 18.381], [3.078, 11.298, 20.211], [10.078, 4.294, 16.453], [10.136, 8.681, 19.601], [3.593, 10.317, 14.502], [4.906, 11.361, 18.405], [8.499, 11.146, 18.35], [1.649, 1.529, 16.256], [4.795, 3.726, 12.722], [3.193, 5.984, 16.623], [8.031, 6.986, 11.922], [0.994, 3.803, 18.971], [8.366, 6.214, 18.016], [1.315, 11.369, 18.189], [8.567, 4.092, 15.407], [1.67, 7.438, 16.301], [5.521, 10.062, 14.143], [3.727, 1.245, 12.781], [9.397, 11.166, 14.195], [4.78, 8.811, 17.998], [8.207, 9.552, 14.591], [4.703, 7.351, 16.314], [1.848, 1.192, 11.997], [8.404, 7.409, 16.055], [6.598, 10.499, 16.455]]}, "run_times": ["melt and quench of 2 cells with the learned potential PET-MAD, 64 runs (166 atoms): 2,047 to 6,101 s each on 4 vCPUs (AMD EPYC, Intel Xeon).", "r²SCAN relaxation, 128 runs (166 atoms): 127 to 1,337 s each on 16 vCPUs (AMD EPYC, Intel Xeon).", "HSE06 single point, 4 runs (166 atoms): 655 to 1,292 s each on 16 vCPUs (AMD EPYC, Intel Xeon)."]}